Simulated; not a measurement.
{"formula": "C2H2O4", "space_group": "P2_1/c", "property": "Bader charges", "method": {"name": "r²SCAN+rVV10, with Bader's analysis of the density", "program": "our DFT code", "known_error": "In our tests on over 100 crystals, our DFT code's and VASP's mean charges of an element differed by 0.01 e in the median, and by about 0.3 e at most, in perchlorates, where our DFT code's match a calculation with all the electrons."}, "notes": ["A Bader charge is not an oxidation state: in a salt it's usually smaller, and in an alloy it also counts how the atoms share the space.", "Our own script averages the atoms' charges, and gives any maximum of the density on a bond between two like atoms of a non-metal or metalloid to those atoms.", "The remaining notes are on the crystal's structure and ground state.", "In a crystal of molecules, the gap in r²SCAN+rVV10 was typically 35 to 45% narrower than by G₀W₀ in our tests."], "structure": {"cell": {"a": 5.262, "b": 5.755, "c": 5.3, "beta": 117.01}, "sites": [["C", "4e", 0.1446, 0.0025, -0.0015], ["H", "4e", 0.4731, 0.1034, 0.8019], ["O", "4e", 0.177, 0.1081, 0.815], ["O", "4e", 0.3397, 0.6109, 0.7087]], "relaxed_in": "r²SCAN+rVV10", "starting_structure": "a measured one from the Crystallography Open Database"}, "values": {"mean_charges_e": {"C": 1.77, "H": 0.66, "O": -1.22}, "mean_basin_volumes_Å3": {"C": 4.2, "H": 1.3, "O": 15.1}}, "ground_state": {"method": "r²SCAN+rVV10", "program": "our DFT code", "energy_above_hull_meV_per_atom": 93, "magnetic_order": "none"}, "notes_on_the_results": {"notes": ["The remaining notes are on the crystal's structure and ground state.", "Its volume ends 9% smaller than in the measured structure from which it began. The calculation leaves out thermal and zero-point expansion."]}, "run_times": {"this_property": ["Our DFT code, r²SCAN+rVV10 single point with Bader charges (16 atoms, 256 k-points): 6 s on 16 vCPUs (Intel Xeon)."]}}